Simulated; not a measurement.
{"formula": "Ni3N", "space_group": "P6_322", "property": "plasma frequency and Fermi velocity", "method": {"name": "r²SCAN", "program": "The DFT code and BoltzTraP2 26.3.1", "known_error": "In our tests on 28 metals, its plasma frequencies missed the measured ones by 13% in the median and were mostly too high, most of all in the magnets Fe and FeSn, at 1.7 and 2.6 times the measured."}, "notes": ["BoltzTraP2 interpolated the bands from 528 irreducible k-points. The sums over the Fermi surface are at 300 K, without spin–orbit coupling. The plasma frequency is Drude's, unscreened. All electrons are taken to have one mean free path λ, which isn't calculated. Correlations that make electrons heavier are left out."], "structure": {"cell": {"a": 4.573, "c": 4.238}, "sites": [["Ni", "6g", 0.329, 0, 0], ["N", "2c", "1/3", "2/3", 0.25]], "relaxed_in": "r²SCAN", "starting_structure": "a calculated one from the Materials Project"}, "values": {"plasma_frequency_eV": 3.03, "rms_fermi_velocity_1e5_m_per_s": 2.49, "resistivity_times_mean_free_path_1e-16_ohm_m2": 14.7, "lowest_plasma_frequency_eV": 2.56, "highest_plasma_frequency_eV": 3.81, "resistivity_times_mean_free_path_along_best_axis_1e-16_ohm_m2": 9.62, "resistivity_times_mean_free_path_along_worst_axis_1e-16_ohm_m2": 20.0}, "ground_state": {"method": "r²SCAN", "program": "dft", "energy_above_hull_meV_per_atom": 31, "magnetic_order": "none"}, "notes_on_the_results": {"notes": ["The plasma frequency is 2.56 eV in the ab plane and 3.81 along c, with a root mean square of 3.03.", "The resistivity times λ is 20.0 × 10⁻¹⁶ Ω m² in the ab plane and 9.62 along c, with a harmonic mean of 14.7."]}, "run_times": {"this_property": ["r²SCAN single point with band energies, 4 runs (8 atoms, 9×9×9 k-mesh): from 15 s (bands at 84 k-points) to 37 s (bands at 320 k-points) on 4 vCPUs (AMD EPYC), summing to 1.8 min.", "r²SCAN single point with band energies (8 atoms, 9×9×9 k-mesh, bands at 528 k-points): 15 s on 16 vCPUs (AMD EPYC).", "BoltzTraP2, band interpolation and Boltzmann transport, 3 runs (8 atoms, 4 bands): from 4 s (84 irreducible k-points) to 7 s (528 irreducible k-points) on 4 vCPUs (AMD EPYC), summing to 15 s.", "Together these used 12 vCPU-minutes."]}}